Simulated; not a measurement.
{"material": "amorphous SiO₂/largely crystalline HfO₂ with an oxide layer of 50% Ga and 50% Tc", "family": "dipole layers between amorphous silica and largely crystalline hafnia", "design": {"dopant": "Ga", "codopant": "Tc", "share": 50}, "added_cations_1e14_per_cm2": {"Ga": 3.63, "Tc": 3.63}, "method": "Learned potentials made this structure. NEP89 quenched the two films, and PET-MAD relaxed them, and then, with every mass set to 25 u, melted the middle of the stack at 5000 K, held it at 3200 K for 4.5 ps, cooled it to 1400 K in 9 ps and then to 100 K, and relaxed it. r²SCAN at 500 eV (PAW, Γ point, dipole correction) then relaxed it for up to 12 steps, towards 0.12 eV/Å. Atoms tagged 0 stayed where the potentials put them, and those tagged 2 moved as one body. The undoped stacks' and crystalline oxides' values were calculated beforehand in the DFT code, with the same PAW files. A threshold shift is the vacuum step of a blank, which is the same stack with a layer of HfO₂, less this stack's. In trials with Tc alone, no chain of bonds joined the silica to the hafnia in 8 of 11 cells. The shift of such a cell is that of two separate faces with the oxide between them, and not of a bonded gate stack.", "check_against_measurements": "This method missed its check: for six elements, differences between mean shifts were 0.32 V off, where 0.25 was allowed and predicting no change gives 0.44. That supports a large change's direction, and not its size. The other quantities are unchecked. No measured shift was compared for Ga. No measured shift was compared for Tc.", "limits": "There is no silicon channel, gate metal or fixed charge, and the layer was put at the interface by hand. The potentials have no explicit long-range electrostatics. PET-MAD's energies favour large dipoles more than r²SCAN's do, so it probably exaggerates differences between layers. The slab's free faces can set its gap. The melt's height is fixed by an assumed volume for each oxide, which the added thickness mostly repeats.", "note": "This is one small glass. Its step scatters from glass to glass by 0.6 to 1.2 V, depending on the layer, so only the mean of many is a prediction. A state's shares are as the DFT code divides it among the atoms, and another division would give other shares.", "zero_of_the_shifts": "The blank only adds HfO₂ to HfO₂, which should shift nothing, yet its vacuum step lies 0.26 ± 0.05 V from that of the stack with no layer, for an unknown cause. So the zero of these shifts is unsure by about that much, and those from the blank were mostly more negative than the measured ones. This layer's mean shift is negative from the blank and positive from the stack with no layer, so the calculation doesn't show which way it moves a threshold.", "threshold_shift_of_all_cells_V": {"mean": -0.066, "standard_error": 0.079, "cells": 108, "mean_from_the_stack_with_no_layer": 0.228}, "r2SCAN": {"vacuum_step_hafnia_less_silica_eV": -1.583, "slab_gap_eV": 1.511, "highest_filled_state_shares": {"Si": 0.0, "O": 0.95, "Hf": 0.05, "Ga": 0.0, "Tc": 0.0}, "lowest_empty_state_shares": {"Si": 0.0, "O": 0.47, "Hf": 0.02, "Ga": 0.01, "Tc": 0.5}, "threshold_shift_V": 0.103, "largest_force_left_eV_per_angstrom": 2.094, "dopants": {"Ga": {"effective_coordination_number": 3.69, "oxygen_bond_angstrom": 1.819, "share_of_its_oxygens_on_Si": 0.71, "share_of_its_oxygens_on_Hf": 0.21}, "Tc": {"effective_coordination_number": 3.94, "oxygen_bond_angstrom": 1.725, "share_of_its_oxygens_on_Si": 0.06, "share_of_its_oxygens_on_Hf": 0.41}}, "Si_O_Si_bridges": 42, "oxygens_on_one_Si": 12, "O_O_bonds": 0}, "structure_from_the_learned_potentials": {"cell_angstrom": [10.5, 10.5, 31.0], "elements": "Si O Si O O O O O O Si O O Si O O O Si O O O Si O O O Si O O O O O Si O Si Si Si Si Si Si O O O O O Si Si O O O Si O O Si O Si Si O O Si O Si O O O O Si O O O O O Si O O Hf O O O O O O O O Hf Hf O Hf O O Hf O O O O O O O O O Hf Hf Hf Hf Hf Hf Hf O Hf O O O O O Hf Hf Hf Hf O O O Hf O O O Hf O O O Hf O O O O O Hf Hf O O O O Hf O Hf O O Ga Tc O Tc O O O O O O O O O O O O O Ga O Tc O O O O Tc O Ga Ga", "tags": "0010100110000100011111110000010100001110001101101101011001100100011011102112212211121121212121122212121112211112112122112222112222121221121212211111111111111111111111111111", "positions_angstrom": [[4.132, 8.754, 6.09], [2.688, 8.373, 5.388], [9.984, 9.349, 12.174], [7.721, 10.191, 6.451], [8.594, 8.514, 12.185], [3.812, 10.216, 6.698], [1.936, 1.716, 6.208], [4.038, 3.089, 10.291], [3.991, 0.514, 10.798], [5.612, 3.394, 6.802], [0.353, 2.418, 8.298], [10.269, 0.332, 6.804], [8.254, 7.881, 8.625], [9.429, 2.75, 10.495], [8.756, 3.938, 8.06], [3.432, 5.638, 8.508], [9.342, 2.672, 8.892], [1.825, 2.02, 10.809], [2.003, 6.726, 12.651], [6.573, 2.871, 10.875], [4.183, 0.626, 12.494], [5.578, 5.236, 10.319], [8.175, 1.744, 12.596], [1.397, 6.246, 10.099], [0.407, 1.832, 6.76], [3.043, 1.366, 8.478], [9.001, 9.326, 8.608], [4.945, 4.82, 6.378], [0.233, 7.231, 5.709], [0.617, 8.489, 11.41], [9.237, 6.753, 6.148], [3.222, 8.076, 9.923], [8.638, 3.799, 6.433], [2.546, 6.866, 9.133], [3.883, 5.871, 6.953], [1.753, 7.31, 6.235], [0.906, 6.869, 11.514], [6.729, 2.452, 12.453], [5.535, 1.415, 12.82], [9.83, 2.774, 5.932], [2.514, 5.866, 6.058], [5.71, 3.415, 8.406], [0.282, 2.333, 12.797], [1.86, 2.463, 12.401], [7.04, 8.724, 6.232], [4.91, 5.866, 12.85], [1.271, 5.486, 18.334], [8.46, 1.379, 8.414], [5.503, 3.663, 9.968], [9.91, 0.267, 11.447], [4.424, 7.41, 6.978], [8.522, 7.011, 11.59], [5.634, 8.903, 5.428], [5.771, 6.292, 11.505], [9.583, 1.816, 11.826], [9.16, 6.843, 7.771], [8.917, 5.226, 5.72], [3.193, 1.75, 10.012], [8.127, 7.169, 10.038], [3.354, 1.25, 6.909], [6.888, 8.104, 7.754], [9.919, 6.236, 11.827], [7.098, 3.296, 6.136], [4.581, 2.198, 6.398], [8.854, 0.055, 7.564], [5.699, 5.12, 15.66], [4.04, 6.276, 17.371], [1.863, 7.658, 7.855], [7.282, 6.137, 12.211], [4.322, 9.556, 12.766], [4.182, 5.141, 16.203], [8.114, 7.74, 5.485], [9.205, 1.632, 25.558], [6.411, 1.776, 19.608], [3.202, 10.364, 20.396], [6.396, 1.629, 25.608], [9.206, 5.134, 25.555], [8.583, 3.998, 16.486], [1.466, 3.38, 23.796], [3.961, 8.63, 25.559], [5.364, 8.394, 21.53], [7.93, 5.042, 21.96], [4.823, 10.266, 21.588], [10.5, 10.378, 25.184], [1.072, 0.231, 15.953], [4.009, 3.437, 21.433], [3.956, 1.636, 25.554], [6.693, 3.664, 13.449], [7.833, 1.631, 24.085], [7.726, 3.284, 19.873], [3.997, 6.879, 23.599], [2.116, 1.128, 18.535], [9.211, 8.632, 25.558], [4.694, 1.376, 18.432], [9.741, 5.101, 20.334], [3.953, 5.134, 25.559], [6.395, 5.13, 25.609], [3.99, 3.387, 23.599], [6.756, 5.057, 20.049], [5.25, 6.88, 25.185], [8.959, 6.81, 21.365], [2.584, 5.132, 24.083], [9.224, 3.316, 21.348], [1.245, 5.212, 20.304], [4.111, 6.902, 21.528], [6.716, 3.381, 23.795], [0.002, 6.881, 25.18], [9.12, 6.498, 17.307], [7.803, 6.201, 14.961], [2.698, 1.853, 21.996], [9.814, 1.622, 20.223], [9.242, 3.379, 23.601], [2.302, 6.993, 17.787], [1.384, 1.585, 20.454], [7.832, 5.131, 24.084], [1.655, 8.768, 20.482], [9.245, 10.379, 23.601], [1.146, 5.131, 25.606], [6.773, 0.022, 20.512], [8.877, 10.478, 21.295], [1.145, 1.63, 25.612], [6.402, 8.632, 25.61], [6.719, 10.38, 23.792], [5.245, 3.381, 25.182], [2.701, 5.168, 21.917], [3.115, 5.636, 15.101], [6.721, 6.882, 23.798], [5.253, 10.379, 25.183], [1.469, 10.381, 23.796], [3.995, 10.377, 23.602], [0.516, 10.234, 21.148], [9.245, 6.882, 23.598], [0.412, 7.219, 20.817], [2.588, 8.632, 24.085], [2.582, 1.631, 24.085], [2.668, 3.4, 19.789], [0.717, 3.39, 21.226], [1.472, 6.882, 23.791], [7.477, 0.845, 17.96], [10.496, 3.379, 25.185], [8.096, 1.674, 22.052], [7.837, 8.631, 24.086], [1.152, 8.629, 25.608], [2.774, 8.457, 22.056], [3.058, 5.444, 13.328], [1.016, 9.281, 15.138], [5.263, 1.82, 21.356], [3.477, 10.366, 18.2], [5.244, 5.228, 21.398], [10.293, 9.446, 13.794], [7.002, 8.585, 17.633], [9.21, 9.629, 16.518], [2.864, 6.931, 19.864], [6.767, 5.391, 17.98], [4.688, 9.287, 18.704], [9.118, 9.433, 19.319], [2.446, 9.15, 14.327], [2.042, 8.966, 18.452], [3.55, 10.24, 16.527], [2.847, 1.329, 13.088], [5.685, 7.792, 11.033], [6.433, 5.317, 14.005], [8.333, 8.658, 21.985], [8.193, 9.738, 17.862], [1.059, 7.892, 16.223], [3.734, 3.679, 16.734], [2.463, 3.889, 12.685], [7.538, 6.842, 20.049], [7.924, 5.528, 16.646], [5.215, 3.608, 19.51], [3.803, 3.053, 18.365], [4.22, 8.814, 11.148]]}, "structure_after_r2SCAN": {"cell_angstrom": [10.5, 10.5, 31.0], "elements": "Si O Si O O O O O O Si O O Si O O O Si O O O Si O O O Si O O O O O Si O Si Si Si Si Si Si O O O O O Si Si O O O Si O O Si O Si Si O O Si O Si O O O O Si O O O O O Si O O Hf O O O O O O O O Hf Hf O Hf O O Hf O O O O O O O O O Hf Hf Hf Hf Hf Hf Hf O Hf O O O O O Hf Hf Hf Hf O O O Hf O O O Hf O O O Hf O O O O O Hf Hf O O O O Hf O Hf O O Ga Tc O Tc O O O O O O O O O O O O O Ga O Tc O O O O Tc O Ga Ga", "tags": "0010100110000100011111110000010100001110001101101101011001100100011011102112212211121121212121122212121112211112112122112222112222121221121212211111111111111111111111111111", "positions_angstrom": [[4.132, 8.754, 6.09], [2.688, 8.373, 5.388], [9.982, 9.324, 12.218], [7.721, 10.191, 6.451], [8.644, 8.425, 12.368], [3.812, 10.216, 6.698], [1.936, 1.716, 6.208], [3.852, 3.268, 10.17], [3.882, 0.726, 10.82], [5.612, 3.394, 6.802], [0.353, 2.418, 8.298], [10.269, 0.332, 6.804], [8.254, 7.881, 8.625], [9.306, 2.722, 10.499], [8.756, 3.938, 8.06], [3.432, 5.638, 8.508], [9.342, 2.672, 8.892], [1.677, 2.126, 10.753], [2.294, 6.91, 12.367], [6.296, 2.859, 11.028], [3.946, 0.648, 12.45], [5.544, 5.241, 10.451], [7.997, 1.751, 12.612], [1.332, 6.25, 10.029], [0.407, 1.832, 6.76], [3.043, 1.366, 8.478], [9.001, 9.326, 8.608], [4.945, 4.82, 6.378], [0.233, 7.231, 5.709], [0.587, 8.523, 11.349], [9.237, 6.753, 6.148], [3.265, 8.028, 9.94], [8.638, 3.799, 6.433], [2.546, 6.866, 9.133], [3.883, 5.871, 6.953], [1.753, 7.31, 6.235], [0.924, 6.92, 11.422], [6.499, 2.368, 12.577], [5.344, 1.288, 12.934], [9.83, 2.774, 5.932], [2.514, 5.866, 6.058], [5.71, 3.415, 8.406], [0.114, 2.354, 12.784], [1.669, 2.553, 12.337], [7.04, 8.724, 6.232], [4.839, 5.546, 13.065], [0.784, 6.273, 18.805], [8.46, 1.379, 8.414], [5.387, 3.695, 9.973], [9.761, 0.246, 11.543], [4.424, 7.41, 6.978], [8.533, 6.962, 11.646], [5.634, 8.903, 5.428], [5.784, 6.113, 11.788], [9.405, 1.811, 11.848], [9.16, 6.843, 7.771], [8.917, 5.226, 5.72], [3.079, 1.863, 9.989], [8.141, 7.262, 10.1], [3.354, 1.25, 6.909], [6.888, 8.104, 7.754], [9.999, 6.255, 11.882], [7.098, 3.296, 6.136], [4.581, 2.198, 6.398], [8.854, 0.055, 7.564], [4.926, 4.858, 16.077], [3.369, 6.805, 17.293], [1.863, 7.658, 7.855], [7.36, 6.021, 12.256], [3.807, 9.614, 12.804], [3.416, 5.412, 16.396], [8.114, 7.74, 5.485], [8.59, 2.363, 26.036], [5.782, 2.52, 20.086], [2.816, 10.884, 20.78], [5.782, 2.361, 26.086], [8.591, 5.866, 26.034], [8.012, 4.214, 17.222], [0.852, 4.112, 24.275], [3.347, 9.362, 26.037], [4.818, 9.118, 22.121], [7.321, 5.804, 22.414], [4.302, 10.996, 22.087], [9.886, 11.11, 25.663], [0.546, 0.617, 15.895], [3.38, 4.172, 21.908], [3.342, 2.368, 26.032], [6.505, 3.487, 13.718], [7.219, 2.363, 24.564], [7.084, 4.038, 20.362], [3.383, 7.611, 24.078], [1.478, 1.819, 19.121], [8.597, 9.364, 26.037], [4.058, 2.053, 18.954], [9.141, 5.846, 20.771], [3.339, 5.866, 26.038], [5.78, 5.861, 26.088], [3.376, 4.119, 24.078], [6.128, 5.8, 20.467], [4.636, 7.612, 25.663], [8.367, 7.558, 21.797], [1.97, 5.864, 24.562], [8.58, 4.08, 21.845], [0.636, 5.966, 20.77], [3.54, 7.661, 22.031], [6.102, 4.113, 24.274], [-0.612, 7.612, 25.659], [8.695, 6.823, 17.473], [7.112, 6.065, 15.335], [2.079, 2.541, 22.447], [9.174, 2.386, 20.727], [8.628, 4.111, 24.08], [1.926, 7.664, 18.234], [0.711, 2.382, 20.946], [7.218, 5.863, 24.563], [1.114, 9.522, 20.897], [8.63, 11.111, 24.079], [0.532, 5.863, 26.085], [6.15, 0.762, 21.002], [8.298, 11.214, 21.79], [0.531, 2.361, 26.09], [5.788, 9.364, 26.089], [6.105, 11.112, 24.271], [4.631, 4.113, 25.661], [2.087, 5.923, 22.378], [2.633, 5.748, 15.047], [6.106, 7.614, 24.277], [4.638, 11.111, 25.662], [0.855, 11.113, 24.275], [3.381, 11.109, 24.08], [-0.032, 10.976, 21.581], [8.631, 7.614, 24.077], [-0.134, 7.953, 21.26], [1.974, 9.364, 24.563], [1.968, 2.363, 24.564], [2.022, 4.126, 20.298], [0.074, 4.171, 21.751], [0.858, 7.614, 24.269], [6.847, 1.616, 18.475], [9.882, 4.111, 25.663], [7.475, 2.405, 22.53], [7.223, 9.363, 24.564], [0.538, 9.361, 26.086], [2.127, 9.142, 22.527], [2.927, 5.437, 13.322], [0.982, 9.622, 15.307], [4.656, 2.595, 21.838], [2.822, 11.084, 18.572], [4.624, 5.952, 21.83], [10.538, 9.39, 13.792], [6.548, 9.301, 18.038], [8.724, 10.562, 17.112], [2.445, 7.71, 20.267], [6.223, 6.005, 18.321], [4.0, 9.869, 18.738], [8.516, 10.184, 19.849], [2.568, 9.624, 14.951], [1.427, 9.693, 18.81], [2.802, 11.344, 16.932], [2.689, 1.493, 13.06], [5.435, 7.632, 11.61], [5.849, 4.89, 14.542], [7.744, 9.388, 22.45], [7.624, 10.539, 18.376], [0.746, 8.374, 16.519], [2.64, 4.264, 17.26], [2.14, 4.035, 12.614], [6.951, 7.558, 20.46], [7.443, 5.781, 17.082], [4.563, 4.345, 19.903], [3.107, 3.704, 18.847], [3.768, 8.296, 11.62]]}, "run_times": ["melt and quench of 2 cells with the learned potential PET-MAD, 64 runs (172 atoms): 3,094 to 6,171 s each on 4 vCPUs (AMD EPYC, Intel Xeon).", "r²SCAN relaxation, 128 runs (172 atoms): 133 to 1,219 s each on 16 vCPUs (AMD EPYC, Intel Xeon).", "HSE06 single point, 4 runs (172 atoms): 680 to 1,584 s each on 16 vCPUs (AMD EPYC, Intel Xeon)."]}